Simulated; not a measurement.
{"formula": "K10Be4O9", "space_group": "P-1", "property": "relaxed structure and formation energy", "method": {"name": "r²SCAN", "program": "dft", "known_error": "On oxides and halides in our tests, it missed measured formation enthalpies by 0.07 eV per atom and volumes by 1% on average. Its competing phases and elements may have used any of our builds. Put on one zero, their energies agreed within 0.13 meV per atom in nine of ten, but about one magnetic run in fifty ended in another state."}, "notes": ["A learned potential took the relaxation's first steps, and DFT finished it. No distortion of lower symmetry was looked for, except any that an order of spins or orbitals brings, so the crystal may be unstable against one.", "The hull is built from a list of measured and predicted phases of these elements, in the same method. Most of those were relaxed by a learned potential and then loosely by DFT, which in a few left the potential's cell as it was.", "A label such as K1 counts that element's sites, in the structure's order.", "The formation energy is relative to bcc K, hcp Be and O₂ molecules.", "Our list of phases has no other structure of this formula, so none was compared.", "The gap in r²SCAN is typically 20 to 30% too narrow, by our tests."], "values": {"formation_energy_eV_per_atom": -1.901, "energy_above_hull_meV_per_atom": 6, "cohesive_energy_eV_per_atom": 4.04, "band_gap_eV": 3.12, "gap_is_direct": false, "least_direct_gap_eV": 3.2, "density_g_per_cm3": 2.55, "volume_Å3_per_atom": 16.14, "magnetic_order": "none", "dimensions_of_bonding": 3, "is_polar": false, "nearest_neighbours_Å": {"Be–O": 1.54, "K–O": 2.59}, "neighbours": {"K1": "5 O at 2.61 to 2.73 Å", "K2": "6 O at 2.59 to 3.26 Å, 2 Be at 2.94 and 3.14 Å and 1 K at 3.08 Å [2 more K at 3.21 to 3.24 Å]", "K3": "5 O at 2.69 to 2.90 Å [distorted KO₅ square pyramid]", "K4": "5 O at 2.66 to 3.04 Å and 2 Be at 3.00 and 3.04 Å [1 more O at 3.65 Å]", "K5": "4 O at 2.63 to 2.83 Å [KO₄, with angles of 60 to 143°; 1 more O at 3.28 Å]", "Be1 and Be2": "3 O at 1.54 to 1.60 Å [BeO₃ trigonal plane]", "O1": "2 Be at 1.57 Å (180° apart) and 4 K (2 at 2.61 and 2 at 3.04 Å)", "O2 and O4": "1 Be at 1.55 to 1.56 Å and 6 K at 2.63 to 2.90 Å", "O3": "2 Be at 1.58 and 1.60 Å (160° apart) and 5 K at 2.67 to 3.17 Å", "O5": "1 Be at 1.54 Å and 5 K at 2.59 to 2.83 Å"}, "shortest_distances_of_other_pairs_Å": {"Be–Be": 3.13}, "lowest_mixture_of_other_formulas": [{"formula": "K4BeO3", "space_group": "P-1", "share_of_atoms": 0.609, "formation_energy_eV_per_atom": -1.717, "structure_is_by_analogy": true}, {"formula": "K4Be3O5", "space_group": "C2/c", "share_of_atoms": 0.391, "formation_energy_eV_per_atom": -2.203, "structure_is_from": "the Materials Project"}], "energy_above_that_mixture_meV_per_atom": 6}, "structure": {"cell": {"a": 6.393, "b": 8.246, "c": 8.354, "alpha": 115.23, "beta": 108.17, "gamma": 91.96}, "sites": [["K", "2i", 0.0343, 0.0028, 0.3205], ["K", "2i", 0.0853, 0.4526, 0.8349], ["K", "2i", 0.2437, 0.4371, 0.5006], ["K", "2i", 0.3991, 0.2465, 0.0415], ["K", "2i", 0.4356, 0.8829, 0.63], ["Be", "2i", 0.1453, 0.8474, 0.9578], ["Be", "2i", 0.4341, 0.7146, 0.2408], ["O", "1a", 0, 0, 0], ["O", "2i", 0.1818, 0.7554, 0.7668], ["O", "2i", 0.2625, 0.7935, 0.1196], ["O", "2i", 0.3124, 0.196, 0.675], ["O", "2i", 0.3445, 0.5656, 0.2813]], "relaxed_in": "r²SCAN", "before_relaxation": {"source": "a guess, made by putting other elements into another crystal's structure, and relaxing or resizing it with learned potentials", "space_group": "P-1", "cell": {"a": 6.416, "b": 8.224, "c": 8.382, "alpha": 115.26, "beta": 108.69, "gamma": 91.83}, "sites": [["K", "2i", 0.0396, 0.004, 0.3211], ["K", "2i", 0.0791, 0.4509, 0.8326], ["K", "2i", 0.2433, 0.4365, 0.4998], ["K", "2i", 0.401, 0.2533, 0.0462], ["K", "2i", 0.4263, 0.8845, 0.6337], ["Be", "2i", 0.1463, 0.8477, 0.9586], ["Be", "2i", 0.4388, 0.7161, 0.2426], ["O", "1a", 0, 0, 0], ["O", "2i", 0.1802, 0.7542, 0.768], ["O", "2i", 0.2639, 0.7937, 0.1207], ["O", "2i", 0.3076, 0.1986, 0.6809], ["O", "2i", 0.3514, 0.5729, 0.2907]]}}, "notes_on_the_results": {"notes": ["Through its 3 O, Be1 shares corners with 2 Be (Be–O–Be 160 to 180°). Through its 3 O, Be2 shares a corner with 1 Be (Be–O–Be 160°). That count leaves out K.", "The relaxed crystal is itself among the listed phases, one built by analogy with a form of K₁₀Co₄O₉.", "No moments survive from a start with parallel spins.", "The band gap is indirect, from the zone-boundary point k = (0.5, 0.5, −0.5) to Γ. The least direct gap lies at Γ. Here k is in the reciprocal axes of the conventional cell."]}, "run_times": {"relaxation_and_ground_state": ["The learned potential PET-MAD, first guess at the structure, which DFT may not use (23 atoms): 12 s on 4 vCPUs (AMD EPYC).", "r²SCAN single point, 2 runs (23 atoms): 11 s (36 k-points, spin-polarised) and 13 s (120 k-points) on 16 vCPUs (Intel Xeon).", "r²SCAN relaxation (23 atoms, 36 k-points, 5 steps): 14 s on 16 vCPUs (Intel Xeon).", "r²SCAN single point with band energies, 2 runs (23 atoms, 36 k-points): 7 s (bands at 29 k-points) and 21 s (bands at 113 k-points) on 16 vCPUs (Intel Xeon).", "Together these used 18 vCPU-minutes."]}}